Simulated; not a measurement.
{"formula": "Y4CTe3", "space_group": "Cmmm", "property": "relaxed structure and formation energy", "method": {"name": "r²SCAN+rVV10", "program": "dft"}, "notes": ["A learned potential took the relaxation's first steps, and DFT finished it. No distortion of lower symmetry was looked for, except any that an order of spins or orbitals brings, so the crystal may be unstable against one.", "The values with spin–orbit coupling rest on a further run, with no atom moved. All the others leave it out.", "The hull is built from a list of measured and predicted phases of these elements, in the same method. Most of those were relaxed by a learned potential and then loosely by DFT, which in a few left the potential's cell as it was.", "In our tests the cohesive energies of 22 transition metals missed by 0.4 eV per atom on average, and a compound carries its elements' errors in proportion.", "The states at the Fermi level are averaged over about 0.1 eV.", "A label such as Y1 counts that element's sites, in the structure's order.", "Our list of phases has no other structure of this formula, so none was compared."], "structure": {"cell": {"a": 8.534, "b": 11.957, "c": 4.068}, "sites": [["Y", "4g", 0.3006, 0, 0], ["Y", "4j", 0, 0.2915, 0.5], ["C", "2c", 0.5, 0, 0.5], ["Te", "2d", 0, 0, 0.5], ["Te", "4e", 0.25, 0.25, 0]], "relaxed_in": "r²SCAN+rVV10", "before_relaxation": {"source": "a calculated one from the Alexandria database", "space_group": "Cmmm", "cell": {"a": 8.593, "b": 12.043, "c": 4.08}, "sites": [["Y", "4g", 0.3007, 0, 0], ["Y", "4j", 0, 0.2927, 0.5], ["C", "2c", 0.5, 0, 0.5], ["Te", "2d", 0, 0, 0.5], ["Te", "4e", 0.25, 0.25, 0]]}}, "values": {"formation_energy_eV_per_atom": -1.323, "energy_above_hull_meV_per_atom": 33, "cohesive_energy_eV_per_atom": 5.4, "band_gap_eV": 0.0, "states_at_fermi_level_per_eV_per_atom": 0.32, "unenhanced_sommerfeld_coefficient_mJ_per_K2_per_mol_of_atoms": 0.76, "density_g_per_cm3": 6.0, "volume_Å3_per_atom": 25.95, "magnetic_order": "none", "formation_energy_with_spin_orbit_eV_per_atom": -1.317, "band_gap_with_spin_orbit_eV": 0.0, "states_at_fermi_level_with_spin_orbit_per_eV_per_atom": 0.32, "dimensions_of_bonding": 3, "is_polar": false, "nearest_neighbours_Å": {"Y–C": 2.49, "Y–Te": 2.99}, "neighbours": {"Y1": "2 C at 2.65 Å (100° apart), 4 Te (2 at 3.02 and 2 at 3.27 Å) and 5 Y (1 at 3.40 and 4 at 3.64 Å) [YC₂Te₄ octahedron, angles 77 to 100°]", "Y2": "1 C at 2.49 Å, 5 Te (4 at 2.99 and 1 at 3.49 Å) and 4 Y at 3.64 Å [YCTe₅ octahedron, uneven bonds, angles 80 to 100°]", "C": "6 Y (2 at 2.49 and 4 at 2.65 Å)", "Te1": "6 Y (4 at 3.27 and 2 at 3.49 Å)", "Te2": "6 Y (4 at 2.99 and 2 at 3.02 Å)"}, "lowest_mixture_of_other_formulas": [{"formula": "Y6CTe5", "space_group": "C2/m", "share_of_atoms": 0.75, "formation_energy_eV_per_atom": -1.436, "structure_is_from": "Alexandria"}, {"formula": "Y2CTe", "space_group": "P6_3/mmc", "share_of_atoms": 0.25, "formation_energy_eV_per_atom": -1.118, "structure_is_from": "OQMD"}], "energy_above_that_mixture_meV_per_atom": 33}, "notes_on_the_results": {"notes": ["Through its 2 C and 4 Te, Y1 shares edges with 12 Y, and corners with 6 Y (Y–C/Te–Y 180°). Through its 1 C and 5 Te, Y2 shares edges with 12 Y, and corners with 6 Y (Y–C/Te–Y 180°).", "The formation energy is relative to hcp Y (ferromagnetic in r²SCAN+rVV10, unlike the real metal; the moments lower that metal by about 40 meV per Y atom), graphite and trigonal Te.", "No lower state came from starting with parallel spins."], "on_the_method": {"known_error": "On compounds with a large volume per atom in our tests, it missed measured formation enthalpies by 0.06 eV per atom and volumes by 1.7% on average. Its competing phases and elements may have used any of our builds. Put on one zero, their energies agreed within 0.13 meV per atom in nine of ten, but about one magnetic run in fifty ended in another state."}}, "run_times": {"relaxation_and_ground_state": ["The learned potential PET-MAD, first guess at the structure, which DFT may not use (8 atoms): 13 s on 4 vCPUs (AMD EPYC).", "r²SCAN+rVV10 single point, 4 runs (8 atoms): from 9 s (144 k-points, light settings) to 17 s (144 k-points, spin-polarised, light settings) on 4 vCPUs (AMD EPYC), summing to 55 s.", "r²SCAN+rVV10 single point (8 atoms, 432 k-points): 8 s on 16 vCPUs (AMD EPYC).", "r²SCAN+rVV10 relaxation (8 atoms, 180 k-points, 5 steps): 12 s on 16 vCPUs (AMD EPYC).", "r²SCAN+rVV10 single point with band energies (8 atoms, 240 k-points, bands at 188 k-points): 10 s on 16 vCPUs (AMD EPYC).", "r²SCAN+rVV10 single point with density of states (8 atoms, 96 k-points, 768-point k-mesh for the density of states): 8 s on 16 vCPUs (AMD EPYC).", "r²SCAN+rVV10+SOC single point with density of states (8 atoms, 96 k-points, 768-point k-mesh for the density of states): 17 s on 16 vCPUs (AMD EPYC).", "Together these used 19 vCPU-minutes."]}}